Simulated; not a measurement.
{"formula": "Rb4Sr3UO8", "space_group": "R-3m", "property": "effective masses", "method": {"name": "r²SCAN without spin–orbit coupling or phonons, as the bare bands' conductivity masses, averaged over each edge's carriers at 300 K", "program": "The DFT code and BoltzTraP2 26.3.1"}, "notes": ["A carrier's mass is the harmonic mean over directions.", "The distance to the next band is the least at one k-point, among the states within 0.1 eV of the edge.", "A density-of-states mass gives the effective density of states at 300 K, and can lie under the conductivity mass where a band isn't parabolic.", "Values are capped at 50 mₑ. A heavier mass is only rough, and the interpolation's noise can make it far too light.", "In reality an actinide's 5f bands are much changed by spin–orbit coupling and by correlation, which are left out, so the figures for any edge that is made of them are only a rough guide.", "Coordinates of k are in the reciprocal axes of the conventional cell.", "The remaining notes are on the crystal's structure and ground state.", "Where empty 5f levels set the gap, that in r²SCAN can be far narrower than a hybrid functional's, and we haven't tested it against measurement."], "caution": "Some of these results are doubtful; see the notes after them.", "values": {"electron_mass_mₑ": "over 50", "electron_masses_by_direction_mₑ": {"in the ab plane": "over 50", "along c": "over 50"}, "electron_density_of_states_mass_mₑ": 29, "effective_density_of_conduction_states_at_300_K_per_cm3": 4e+21, "conduction_bottom_at": "zone-boundary point k = (0, 0, 1.5)", "distance_to_the_next_conduction_band_eV": 0.72, "hole_mass_mₑ": 2.1, "hole_masses_by_direction_mₑ": {"in the ab plane": 1.9, "along c": 2.4}, "hole_density_of_states_mass_mₑ": 3.5, "effective_density_of_valence_states_at_300_K_per_cm3": 1.7e+20, "valence_top_at": "Γ", "distance_to_the_next_valence_band_eV": 0.0}, "structure": {"cell": {"a": 7.353, "c": 19.475}, "sites": [["Rb", "3a", 0, 0, 0], ["Rb", "9e", 0.5, 0, 0], ["Sr", "9d", 0.5, 0, 0.5], ["U", "3b", 0, 0, 0.5], ["O", "6c", 0, 0, 0.23], ["O", "18h", 0.1393, 0.8607, 0.5595]], "relaxed_in": "r²SCAN", "starting_structure": "a calculated one from the Alexandria database"}, "ground_state": {"method": "r²SCAN", "program": "dft", "energy_above_hull_meV_per_atom": 45, "magnetic_order": "none"}, "notes_on_the_results": {"notes": ["Electrons, whose edge lies at the zone-boundary point k = (0, 0, 1.5): 560 mₑ in the ab plane and 170 along c, with a harmonic mean of 320. Their density-of-states mass, with all bands and valleys, is 29.4 mₑ. At the edge's own wavevector, the next band lies 0.75 eV higher. Among the states within 0.1 eV of the edge, that vertical distance falls to about 0.72 eV.", "Two bands meet at the valence top, to within 5 meV.", "The gap of these bands, 1.14 eV, is well under HSE06's with spin–orbit coupling, 2.56, so their edges may be other states than the real ones, or have other shapes."], "on_the_method": {"known_error": "We have no test on bands as narrow as its electrons', whose masses depend strongly on the functional, and whose real carriers often hop as small polarons."}}, "run_times": {"this_property": ["r²SCAN single point with band energies (16 atoms, 3×3×3 k-mesh, bands at 32 k-points): 13 s on 4 vCPUs (Intel Xeon).", "r²SCAN single point with band energies, 4 runs (16 atoms, 3×3×3 k-mesh): from 7 s (bands at 191 k-points) to 36 s (bands at 320 k-points) on 16 vCPUs, summing to 94 s.", "BoltzTraP2, band interpolation and Boltzmann transport (16 atoms, 4 bands, 378 irreducible k-points): 5 s on 4 vCPUs (AMD EPYC).", "Together these used 26 vCPU-minutes."]}}